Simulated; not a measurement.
{"formula": "Y2MoO3(SeO3)3", "space_group": "P-1", "property": "point defect", "of": {"defect": "Y on Mo's site"}, "method": {"name": "r²SCAN supercell at one k-point, searched from several starting structures in PBEsol, corrected for its size, and set against HSE06's band edges", "program": "VASP 6.6.1, with our DFT code for the band edges and the permittivity, and pydefect 0.10.1 for the correction"}, "notes": ["Charges from +3 to −3 were calculated, in a supercell of 108 atoms whose images lie 9.9 Å apart. There, at one mean-value k-point, away from Γ, VASP relaxed 26 defect structures with PBEsol, and then, with r²SCAN, the best at each charge that the defect held. A relaxation stops, often at its first step in the second functional, once it is predicted to gain under 4 meV more in the first or 8 meV in the second, and that gain is counted. One that runs out of steps may have up to 50 meV left. The size correction (after Kumagai and Oba) uses a static permittivity of 9.2 to 13.0 by axis.", "O₂ is taken as no richer than at 1000 K and 1 bar, and all else is at 0 K.", "The remaining notes are on the crystal's structure and ground state.", "In a wide-gap oxide of Ti, V, Nb, Ta, Mo or W, the gap in r²SCAN is typically 0 to 15% below the measured edge of absorption, by our tests."], "caution": "Some of these results are doubtful; see the notes after them.", "values": {"host_band_gap_eV": 4.18, "stable_charges": [2, -1, -3], "further_charges_may_be_stable": true, "transition_levels": [{"charges": "+2/-1", "above_valence_band_eV": 1.61, "below_conduction_band_eV": 2.57}, {"charges": "-1/-3", "above_valence_band_eV": 2.85, "below_conduction_band_eV": 1.33}], "formation_energy_with_fermi_level_at_valence_band_top_eV": {"+3": 2.77, "+2": 2.27, "+1": 4.35, "0": 5.81, "-1": 7.11, "-3": 12.81}, "formation_energy_with_fermi_level_in_mid_gap_eV": 5.01, "growth_for_these_energies": {"favours_the_defect": "most", "chemical_potentials_from_elements_at_0_K_eV": {"Y": -8.76, "Mo": -5.34}, "in_equilibrium_with": ["O₂ gas at 1000 K and 1 bar", "solid Y₂(SeO₃)₃ (structure by analogy)", "solid Y₂MoO₄(SeO₃)₂ (structure by analogy)"]}, "opposite_growth": {"chemical_potentials_from_elements_at_0_K_eV": {"Y": -9.51, "Mo": -4.98}, "in_equilibrium_with": ["O₂ gas at 1000 K and 1 bar", "elemental Se", "solid MoO₃ from the Materials Project"], "adds_to_formation_energy_eV": 1.11}, "unpaired_electrons": {"+2": 1, "-1": 0, "-3": 0}}, "structure": {"cell": {"a": 6.513, "b": 7.086, "c": 10.783, "alpha": 84.84, "beta": 73.19, "gamma": 86.46}, "sites": [["Y", "2i", 0.2027, 0.1825, 0.1686], ["Y", "2i", 0.2676, 0.3608, 0.4909], ["Mo", "2i", 0.2782, 0.1077, 0.7946], ["Se", "2i", 0.2026, 0.6604, 0.2167], ["Se", "2i", 0.2123, 0.8599, 0.5064], ["Se", "2i", 0.3424, 0.6368, 0.8578], ["O", "2i", 0.0402, 0.1916, 0.393], ["O", "2i", 0.0593, 0.8723, 0.1959], ["O", "2i", 0.0816, 0.6001, 0.3816], ["O", "2i", 0.1, 0.4996, 0.149], ["O", "2i", 0.1775, 0.8287, 0.8208], ["O", "2i", 0.2133, 0.1665, 0.9549], ["O", "2i", 0.2817, 0.0381, 0.5831], ["O", "2i", 0.3062, 0.3255, 0.7011], ["O", "2i", 0.3585, 0.662, 0.5403], ["O", "2i", 0.4269, 0.3453, 0.2706], ["O", "2i", 0.4499, 0.7282, 0.9617], ["O", "2i", 0.4533, 0.9752, 0.2323]], "relaxed_in": "r²SCAN", "starting_structure": "a measured one from the Crystallography Open Database"}, "ground_state": {"method": "r²SCAN", "program": "our DFT code", "energy_above_hull_meV_per_atom": 0, "magnetic_order": "none"}, "notes_on_the_results": {"notes": ["Aligned by the mean electrostatic potential, HSE06's valence-band top lies 0.60 eV below r²SCAN's, and its conduction-band bottom 0.36 eV above r²SCAN's, whose gap is 3.22 eV with the supercell's settings. Unless it is said below, a deep level stays put while those edges move, so its depth changes by that edge's shift.", "The level (+2/−1) takes more than one electron at once (negative U), and there the charge +1 lies 0.47 eV higher and 0 lies 0.32 eV higher. The level (−1/−3) takes more than one electron at once, but there the charge −2 lies 0.03 eV higher with its hole self-trapped (and its self-interaction taken out), so near that a negative U isn't shown.", "At a charge of −3, it has 5 O at 2.05 to 2.39 Å, where Mo had 5 O at 1.74 to 2.17 Å. At a charge of −1, it has 5 O at 2.03 to 2.48 Å, where Mo had 6 O at 1.74 to 2.37 Å (of which 1 O is now 2.50 Å away), and one O atom has moved 1.3 Å away from the defect's site. At a charge of +2, with one unpaired electron and 92% of the atoms' spin on two O, it has 7 O at 2.19 to 2.53 Å, where Mo had 6 O at 1.74 to 2.37 Å, and lies 0.3 Å off the site, and one O atom has moved 2.5 Å off its site, and two O have formed a bond of 1.36 Å.", "At a charge of +3 it or the atoms near it can rearrange, but the best such structure that was found misses being stable by 0.50 eV where it comes nearest: it has 7 O at 2.23 to 2.42 Å, where Mo had 6 O at 1.74 to 2.37 Å, and lies 0.3 Å off the site, and 2 O atoms have moved 1.6 to 1.8 Å off their sites, and two O have formed a bond of 1.42 Å.", "At a charge of +2 the defect can capture an electron from the conduction-band bottom, which frees 2.09 eV. Its luminescence isn't settled, since with the atoms held the charge of +1 didn't stay on the defect, so these numbers are only for information. The atoms then move, by 9.0 amu^½ Å in mass-weighted distance, and give 1.61 eV to phonons, so the emission peaks at 0.48 eV. Of that relaxation, 0.21 eV is the correction for the cell's size, mostly for the ions' polarisation beyond it. The motion and its forces are only those within the cell. By the forces that set off that motion, the phonons' mean energy is 29 meV, and so the Huang–Rhys factor is 56. That makes the band 0.51 eV wide at half its height in the cold, and 0.71 eV at 300 K. The two states' parabolas cross 0.04 eV up, which is the classical barrier to capture without light. Any error in HSE06's gap passes into these energies. This capture is at the level (+2/+1), 2.09 eV above the valence-band top and 2.09 eV below the conduction-band bottom. That isn't among the levels above, since the state at a charge of +1 misses being stable by 0.47 eV where it comes nearest. In that state, with two unpaired electrons and 81% of the atoms' spin on four O, it has 7 O at 2.17 to 2.56 Å, where Mo had 6 O at 1.74 to 2.37 Å, and lies 0.6 Å off the site, and one O atom has moved 1.9 Å off its site, and two O have formed a bond of 1.35 Å.", "At a charge of −3 at least one starting structure didn't settle, or rearranged the whole cell, and is left out.", "With the Fermi level at the valence-band top, the formation energy is 9.98 eV at a charge of −2. By these runs that charge is never stable.", "The size correction reaches 1.6 eV, so the energy at a charge of −3 is less sure. Each charge's spin was chosen at a k-point that splits degenerate levels, and in PBEsol unless another came close there, so a higher one may be the true one. This Y has no valence electron left to give once the defect's charge is −3, so at −1 the further holes are on the host's atoms. Only the nearest neighbours are listed, so longer bonds may be left out. Where Y has a partly filled d shell, its levels are less sure, since r²SCAN misplaces such a shell. In such a compound of Mo, HSE06's gap may be too wide as well as too narrow, and the levels' depths err with it. The edges' error also passes into the formation energies of charged states, and of those with a shallow or localised carrier."], "on_the_method": {"known_error": "This sort of defect wasn't checked systematically, but donors' levels deeper than 0.1 eV were 0.4 eV from measured ones on average, and anion vacancies' 0.6 eV; formation energies were 0.5 eV off for Schottky and Frenkel pairs, nearly all in halides, and a like calculation of neutral oxygen vacancies was 0.8 eV off."}}, "run_times": {"this_property": ["Our DFT code, r²SCAN single point (36 atoms, 24 k-points): 10 s on 16 vCPUs (AMD EPYC).", "Our DFT code, HSE06 single point with band energies (36 atoms, 12 k-points, bands at 3 k-points): 4.8 min on 16 vCPUs (AMD EPYC).", "Our DFT code, r²SCAN single point with band energies (36 atoms, 48 k-points, bands at 4 k-points): 17 s on 16 vCPUs (AMD EPYC).", "Our DFT code, r²SCAN DFPT Γ-point phonons, permittivity and Born charges with their ground state (36 atoms, 24 k-points, further k-points of its own for the field's response): 2.1 min on 16 vCPUs (AMD EPYC).", "pydefect, finite-size charge corrections, 39 runs: 2 to 6 s each on 4 vCPUs, summing to 1.8 min.", "Its runs, timed or not, include those on the perfect crystal, and any on an element, but not those behind its hull of competing phases."]}}